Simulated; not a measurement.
{"material": "amorphous Hf₉₀Y₁₀ oxide", "nominal_atomic_percent": {"Hf": 30.51, "O": 66.1, "Y": 3.39}, "how_its_cells_were_made": "The learned potential PET-MAD-S 1.6 cooled 6 melts of about 100 atoms (starting temperature 4300 to 4500 K) at 95 to 280 K/ps, with its pressure corrected to DFT's, to 45% of their starting temperature, and then to 300 K in a few ps. VASP, in r²SCAN+rVV10 without spin, then relaxed each glass's atoms and volume at 0 K. Springs kept the hot anions from pairing. So fast a quench leaves more disorder than a real glass has, and the composition may really crystallise or unmix.", "cell": "Number 2 of 6. One cell's values scatter about the glass's.", "atoms_in_the_cell": {"Hf": 31, "O": 65, "Y": 2}, "structure": {"method": "A learned potential's quench, last relaxed in r²SCAN+rVV10 by our DFT code.", "cubic_cell_side_angstrom": 10.489, "positions_angstrom": {"Hf": [[4.25, 3.07, 1.22], [2.88, 9.0, 1.73], [7.98, 10.44, 9.85], [3.46, 3.39, 7.95], [8.64, 4.75, 6.9], [7.08, 8.06, 4.76], [0.47, 2.92, 4.6], [8.73, 0.26, 3.51], [5.88, 10.46, 1.9], [1.35, 5.92, 6.74], [1.59, 0.81, 6.91], [0.65, 0.6, 1.46], [0.84, 8.94, 8.91], [10.2, 6.05, 9.8], [9.34, 5.75, 3.83], [3.5, 0.69, 4.23], [3.88, 8.27, 7.54], [0.62, 8.72, 4.87], [6.84, 2.81, 4.3], [9.03, 8.23, 1.54], [6.35, 5.69, 2.27], [6.91, 7.36, 9.56], [5.74, 5.48, 6.95], [5.44, 0.48, 6.78], [10.14, 2.68, 9.07], [3.85, 7.78, 4.48], [3.49, 4.09, 4.35], [3.57, 6.11, 10.01], [1.71, 5.87, 2.27], [6.61, 2.66, 9.26], [3.93, 0.28, 9.7]], "O": [[10.34, 6.76, 2.28], [8.31, 3.2, 8.05], [0.36, 2.21, 0.44], [8.14, 1.42, 5.06], [5.57, 6.32, 0.53], [3.17, 7.03, 1.37], [3.63, 4.09, 9.99], [5.39, 1.61, 4.98], [7.18, 8.9, 0.56], [10.16, 1.71, 3.05], [8.0, 6.43, 5.44], [7.2, 9.46, 3.14], [2.41, 7.66, 6.14], [6.89, 4.11, 5.89], [5.34, 4.11, 3.32], [4.1, 9.63, 5.78], [1.69, 4.2, 5.69], [10.45, 1.78, 6.23], [2.86, 5.43, 8.0], [2.53, 10.12, 8.29], [3.37, 1.59, 6.43], [2.99, 4.25, 2.18], [1.71, 10.47, 5.01], [7.9, 4.39, 2.97], [6.74, 9.62, 6.0], [6.11, 0.81, 0.0], [9.04, 9.15, 4.99], [7.92, 7.01, 2.89], [7.98, 8.84, 8.59], [4.68, 1.45, 2.52], [0.34, 4.42, 3.08], [2.27, 0.28, 2.56], [2.68, 7.82, 9.14], [0.38, 9.47, 6.89], [8.34, 6.56, 0.23], [1.45, 5.71, 0.2], [9.55, 4.25, 10.28], [5.17, 7.27, 6.06], [2.96, 5.95, 4.07], [5.54, 7.0, 3.59], [4.38, 9.41, 3.23], [8.36, 1.98, 10.16], [9.97, 0.39, 8.85], [4.29, 4.28, 6.16], [7.11, 0.92, 8.02], [1.64, 2.46, 8.29], [0.34, 7.12, 8.13], [4.49, 9.49, 0.68], [0.18, 6.7, 5.14], [2.06, 8.13, 3.45], [5.54, 4.14, 8.37], [2.42, 2.43, 4.03], [4.75, 1.79, 8.51], [1.71, 9.79, 0.25], [9.44, 4.14, 5.16], [10.26, 8.12, 10.43], [7.51, 6.02, 8.05], [5.05, 6.87, 8.58], [6.18, 3.54, 0.64], [5.09, 9.62, 8.33], [10.32, 9.41, 2.94], [10.43, 4.73, 7.92], [3.21, 1.66, 0.32], [9.14, 10.38, 1.14], [7.38, 1.57, 2.58]], "Y": [[8.76, 10.48, 6.81], [8.92, 3.04, 1.5]]}}, "density": {"method": "The volume that VASP's r²SCAN+rVV10 gave after the learned potential's quench.", "known_error": "It was 4% from the measured density (root mean square) in 45 oxide glasses and dense films.", "g_per_cm3": 9.71}, "thermal_conductivity": {"method": "Calculated by the harmonic theory of Allen and Feldman, in r²SCAN+rVV10 without spin, by our plane-wave PAW DFT code. That relaxed the cell's atoms again at its volume, to 0.003 eV/Å, and found its force constants by perturbation theory, at 500 eV and Γ. They were interpolated to 4×4×4 wavevectors, with the long-ranged forces of the Born charges. A mode's diffusivity sums its couplings to the others by the heat flux, and we gave that sum's delta function a Gaussian's standard deviation of 1.2 meV, which is four spacings of the lower half of the modes. The modes have Bose–Einstein statistics, and the structure is frozen at every temperature. Anharmonicity, the long free paths of sound waves, any electrons' heat and a film's interfaces are left out.", "known_error": "It usually reads low, and it failed its check on films. For about 55 bulk oxide glasses at room temperature, it gave a median 0.8 of the measured value, and 0.65 to 1.1 for eight in ten. About a quarter of those were measured as diffusivities, which we multiplied by our own heat capacities. For 19 oxide and nitride films the median was 0.8 too, but that range was 0.5 to 1.6, and it predicted the changes between one laboratory's films no better than assuming none. In–Zn and In–Ga–Zn oxides read 0.45 to 0.75, and no oxide of Hf or Zr could be checked. Other temperatures are nearly unchecked, and the cold values can be much lower still, as Si₃N₄'s was at 100 K.", "at_300_k_w_per_m_k": 0.938, "along_x_y_and_z_at_300_k_w_per_m_k": [0.927, 0.957, 0.931], "by_temperature_w_per_m_k": {"100 K": 0.443, "150 K": 0.625, "200 K": 0.765, "250 K": 0.866, "300 K": 0.938, "400 K": 1.03, "500 K": 1.08, "600 K": 1.11}}, "dielectric_response": {"method": "Perturbation theory in r²SCAN+rVV10 by our DFT code, on a shifted 2×2×2 mesh, with the ions' part from the harmonic modes at Γ. One soft mode can dominate that part in a cell.", "known_error": "These weren't themselves checked against measurements. In 356 oxide cells both constants were a median 2% above those of a method in VASP, whose static constant erred by about 25% against measured oxides. That one was 1.6 to 1.8 times too high for five of nine films with much La or Zr, and only 0.4 to 0.6 of the four highest measured constants, those of Nb₂O₅, SrTa₂O₆, LaLuO₃ and a bismuth borate.", "electronic_dielectric_constant": 4.59, "static_dielectric_constant": 23.0, "mean_born_charges_e": {"Hf": 5.09, "O": -2.55, "Y": 3.92}}, "notes_on_the_results": {"remarks": ["1 of the 6 melts showed Bragg peaks at first, and ended amorphous only when cooled again, faster."]}, "run_times": ["r²SCAN+rVV10 relaxation, perturbation theory with a field and Allen–Feldman sums in our DFT code (98 atoms): 858 s on 16 vCPUs (AMD EPYC)."]}